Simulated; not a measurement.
{"material": "PdIn on InP(001)", "family": "semiconductors under one contact", "design": {"semiconductor": "InP", "face": "(001)", "contact": "PdIn"}, "name": "PdIn on InP(001)", "semiconductor": "InP", "semiconductor_face": "(001)", "contact": "PdIn", "contact_structure": "CsCl type", "contact_space_group": "Pm-3m", "spin": "none, so any magnetic order is left out", "terminating_element": null, "segregated_element": null, "method": "Periodic cells of alternating semiconductor and contact, each with two interfaces and its own orientation of the contact, which takes the strain. The learned potential PET-MAD chose each cell's endings and arrangement. Our DFT code then relaxed all but the semiconductor's middle in r²SCAN (PAW, 480 eV). A barrier joins r²SCAN's Fermi level to the bulk's HSE06 band edges through the electrostatic potential in that middle, with spin–orbit coupling in the valence edge. It and the interface energy are means of the cell's two interfaces. The interface energy is against the bulk semiconductor and the strained contact, whose strain energy is the learned potential's, at the chemical potentials given, which are in the middle of any range that is left free, and against the pure element for any added atoms. That with no reservoir has each cell at the potentials that favour it least, of those that the two crystals allow. A relaxation has settled once its forces are under 0.12 eV/Å and the next step promises under 0.03 eV, or once they are under 0.35 eV/Å and two steps have gained under 0.03 eV.", "check_against_measurements": {"summary": "The calculated electron barriers were compared with 84 published values, for cleanly laid metals and a few silicides on 16 semiconductors, and their difference between two semiconductors under one contact was 0.42 eV off (root mean square), or 0.38 eV without two partly finished cases. Diamond, SiC, GaN and ZnO were then set aside, as their barriers had been 0.6 to 1.2 eV off in separate checks of changing the contact, and on the other eleven it was 0.30 eV off, against 0.58 eV for predicting none, with barriers that were 0.16 eV too low on average, and nearly 0.4 eV on ZnS, ZnTe and CdTe. The difference between two contacts on one III–V crystal was worse than predicting none, and so was that between two nitrides or other such compounds on Si or Ge. On Ge, counting a later comparison, six of the seven contacts that were calculated under 0.35 eV measure 0.49 to 0.60. The ordered alloys, InAs, GaSb, AlSb, AlP, BP, BAs, BeTe, CdSe, the polar faces of CdS, compound contacts on any of these but Si and Ge, hole barriers, interface energies and the effect of changing the face are unchecked.", "properties": {"electron barrier": {"bar": "missed, with an error in a change of 0.42 eV, against a bar of 0.40 and 1.50 for predicting no change, once two partly finished cases are counted", "least_change_taken_as_resolved": "0.45 eV"}}, "failed": {"a barrier's change between two contacts on one III–V crystal": "an error in a change of 0.22 eV, against a bar of 0.40 and 0.17 for predicting no change", "a barrier's change between two nitrides or other such compounds on Si or Ge": "an error in a change of 0.36 eV, against a bar of 0.40 and 0.26 for predicting no change"}}, "notes": ["every interface is clean and at 0 K; the search lets the outer 3 to 4 Å of each crystal mix, which for a reactive metal can take up most or all of the contact, as that may be only 11 Å thick", "the search is short and can miss the lowest arrangement, and the barriers have no image lowering or band bending", "the k-mesh is shifted to leave out the zone's centre, so states at a band's very edge aren't sampled; a negative barrier means that the Fermi level lies in the band, and its size is rough", "VASP supplied the band edges' small steps from the k-mesh to the true extrema, and the spin–orbit shift"], "electron_barrier_eV": 0.47, "hole_barrier_eV": 0.87, "hse06_band_gap_eV": 1.34, "interface_energy_J_per_m2": 0.85, "interface_energy_with_no_reservoir_J_per_m2": 1.09, "values_are": "means over the cells", "cells_without_a_result": 0, "barrier_standard_error_eV": 0.07, "barrier_standard_error_is": "from the 0.14 eV by which such a contact's cells usually scatter", "chemical_potentials_against_the_elements_eV": {"In": -0.38, "P": -0.38, "Pd": -0.76}, "cells": [{"contact_face": "(110)", "contact_strains_percent": [1.0, -4.8], "area_angstrom2": 87.1, "formula": "In81P40Pd33", "electron_barrier_eV": 0.36, "hole_barrier_eV": 0.97, "interface_energy_J_per_m2": 0.74, "k_mesh": [4, 4, 1], "largest_force_eV_per_angstrom": 0.047, "relaxation_settled": true, "thickest_mixed_layer_angstrom": 0.0, "contact_atoms": 69, "contact_atoms_over_3.6_angstrom_from_the_semiconductors": 48, "structure_from_the_learned_potential": {"lattice_angstrom": [[4.174, 8.349, 0.0], [-8.349, 4.174, 0.0], [-4.165, -2.066, 40.366]], "species": ["In", "In", "In", "In", "Pd", "Pd", "Pd", "In", "In", "Pd", "Pd", "Pd", "Pd", "Pd", "In", "In", "In", "In", "In", "In", "Pd", "Pd", "In", "In", "In", "In", "In", "P", "P", "P", "P", "P", "In", "In", "In", "In", "In", "P", "P", "P", "P", "P", "In", "In", "In", "In", "In", "P", "P", "P", "P", "P", "In", "In", "In", "In", "In", "P", "P", "P", "P", "P", "In", "In", "In", "In", "In", "P", "P", "P", "P", "P", "In", "In", "In", "In", "In", "P", "P", "P", "P", "P", "In", "In", "In", "In", "In", "P", "P", "P", "P", "P", "In", "In", "In", "In", "In", "P", "P", "P", "P", "P", "In", "In", "In", "In", "In", "Pd", "In", "In", "In", "In", "In", "In", "Pd", "Pd", "Pd", "Pd", "Pd", "Pd", "Pd", "Pd", "Pd", "Pd", "In", "In", "In", "In", "In", "In", "Pd", "Pd", "Pd", "Pd", "Pd", "Pd", "In", "In", "In", "In", "In", "In", "Pd", "Pd", "Pd", "Pd", "Pd", "Pd", "In", "In", "In", "In", "In", "In"], "cartesian_positions_angstrom": [[-1.015, 10.427, -15.163], [-3.168, 6.272, -15.166], [-3.881, 11.824, -15.073], [-0.301, 4.873, -15.076], [-0.004, 2.087, -15.148], [-0.684, 7.628, -15.234], [-3.495, 9.07, -15.233], [-5.923, 7.654, -14.861], [1.739, 9.043, -14.857], [-5.596, 4.879, -15.05], [-2.758, 3.47, -15.051], [2.084, 6.261, -15.059], [-1.772, 5.602, -12.914], [-2.413, 11.093, -12.909], [-2.092, 8.349, -12.873], [-1.207, 2.919, -12.727], [-7.15, 5.432, -12.729], [-4.18, 4.173, -12.719], [0.628, 6.991, -12.679], [-4.818, 9.699, -12.687], [-4.42, 6.855, -12.496], [0.238, 9.839, -12.493], [-2.516, 6.234, -10.43], [-1.665, 10.456, -10.429], [-5.936, 6.344, -10.322], [-2.425, 1.99, -10.319], [2.086, 6.256, -10.321], [-2.087, 8.346, -8.953], [-6.176, 4.183, -8.899], [-2.173, 4.155, -8.903], [2.121, 8.315, -8.826], [2.057, 4.197, -8.828], [-0.032, 8.302, -7.392], [-4.174, 4.172, -7.314], [-4.142, 8.392, -7.392], [0.073, 0.009, -7.403], [-0.074, 4.164, -7.407], [-4.176, 2.05, -5.908], [-4.171, 6.294, -5.909], [-4.163, 10.459, -5.91], [0.001, 2.087, -5.921], [-0.009, 6.234, -5.91], [2.087, 6.262, -4.428], [-2.087, 2.087, -4.428], [-2.087, 6.262, -4.428], [-2.087, 10.436, -4.428], [-6.262, 6.262, -4.428], [2.087, 8.349, -2.952], [-2.087, 4.174, -2.952], [-2.087, 8.349, -2.952], [-6.262, 4.174, -2.952], [2.087, 4.174, -2.952], [-4.174, 8.349, -1.476], [0.0, 0.0, -1.476], [0.0, 4.174, -1.476], [0.0, 8.349, -1.476], [-4.174, 4.174, -1.476], [-4.174, 10.436, 0.0], [0.0, 2.087, 0.0], [0.0, 6.262, 0.0], [-4.174, 2.087, 0.0], [-4.174, 6.262, 0.0], [-2.087, 6.262, 1.476], [-2.087, 10.436, 1.476], [-6.262, 6.262, 1.476], [2.087, 6.262, 1.476], [-2.087, 2.087, 1.476], [-2.087, 8.349, 2.952], [-6.262, 4.174, 2.952], [2.087, 4.174, 2.952], [2.087, 8.349, 2.952], [-2.087, 4.174, 2.952], [0.0, 4.174, 4.428], [0.0, 8.349, 4.428], [-4.174, 4.174, 4.428], [-4.174, 8.349, 4.428], [0.0, 0.0, 4.428], [-0.006, 6.261, 5.916], [-4.168, 2.086, 5.915], [-4.159, 6.257, 5.907], [-4.174, 10.435, 5.9], [-0.014, 2.09, 5.907], [-6.262, 6.264, 7.348], [2.091, 6.282, 7.371], [-2.088, 2.108, 7.401], [-2.087, 6.244, 7.402], [-2.092, 10.419, 7.37], [-6.296, 4.173, 8.819], [-6.229, 8.352, 8.82], [-2.092, 8.34, 8.875], [2.093, 8.359, 8.876], [-2.088, 4.174, 8.925], [-4.255, 4.178, 10.32], [0.076, 4.174, 10.32], [-0.0, 8.351, 10.334], [0.01, 0.014, 10.346], [-4.185, 8.338, 10.344], [0.056, 6.268, 11.834], [-4.176, 10.437, 11.833], [-0.061, 10.433, 11.835], [-4.243, 6.252, 11.843], [0.063, 2.101, 11.844], [-2.091, 5.701, 13.145], [-2.09, 2.666, 13.14], [2.115, 6.477, 13.368], [-2.122, 10.22, 13.368], [-6.265, 6.288, 13.462], [-2.089, 4.179, 15.406], [-7.341, 4.177, 15.607], [-5.188, 8.392, 15.611], [-1.83, 1.294, 15.69], [-2.346, 7.095, 15.687], [-4.501, 2.827, 15.822], [0.313, 5.574, 15.834], [2.759, 6.935, 15.866], [-2.764, 9.806, 15.868], [-4.902, 5.591, 15.796], [0.726, 2.81, 15.793], [-0.363, 0.705, 17.989], [-3.808, 7.686, 17.983], [-3.119, 2.088, 18.174], [1.753, 4.882, 18.165], [-5.928, 3.51, 18.168], [-1.054, 6.312, 18.188], [-3.454, 4.907, 18.015], [-0.718, 3.488, 18.015], [-1.362, 9.067, 18.148], [1.363, 7.679, 18.148], [-6.262, 6.283, 18.117], [-4.175, 10.458, 18.197], [-2.757, 9.8, 20.568], [-4.871, 5.542, 20.465], [2.764, 6.946, 20.566], [0.704, 2.853, 20.464], [0.003, 8.37, 20.541], [-2.084, 4.198, 20.322], [-4.494, 2.798, 20.532], [-2.452, 6.986, 20.522], [-7.346, 4.219, 20.496], [-5.173, 8.35, 20.495], [-1.72, 1.41, 20.518], [0.324, 5.595, 20.536], [-3.785, 7.633, 22.939], [-5.898, 3.509, 22.846], [1.737, 4.89, 22.847], [-0.377, 0.765, 22.934], [-1.054, 6.328, 23.005], [-3.108, 2.07, 23.0], [-1.398, 9.078, 22.91], [-3.436, 4.872, 22.83], [-4.17, 10.46, 22.926], [-6.256, 6.286, 22.815], [1.408, 7.668, 22.91], [-0.727, 3.524, 22.83]]}, "structure_relaxed_in_r2scan": {"lattice_angstrom": [[4.174, 8.349, 0.0], [-8.349, 4.174, 0.0], [-4.169, -2.065, 40.328]], "species": ["In", "In", "In", "In", "Pd", "Pd", "Pd", "In", "In", "Pd", "Pd", "Pd", "Pd", "Pd", "In", "In", "In", "In", "In", "In", "Pd", "Pd", "In", "In", "In", "In", "In", "P", "P", "P", "P", "P", "In", "In", "In", "In", "In", "P", "P", "P", "P", "P", "In", "In", "In", "In", "In", "P", "P", "P", "P", "P", "In", "In", "In", "In", "In", "P", "P", "P", "P", "P", "In", "In", "In", "In", "In", "P", "P", "P", "P", "P", "In", "In", "In", "In", "In", "P", "P", "P", "P", "P", "In", "In", "In", "In", "In", "P", "P", "P", "P", "P", "In", "In", "In", "In", "In", "P", "P", "P", "P", "P", "In", "In", "In", "In", "In", "Pd", "In", "In", "In", "In", "In", "In", "Pd", "Pd", "Pd", "Pd", "Pd", "Pd", "Pd", "Pd", "Pd", "Pd", "In", "In", "In", "In", "In", "In", "Pd", "Pd", "Pd", "Pd", "Pd", "Pd", "In", "In", "In", "In", "In", "In", "Pd", "Pd", "Pd", "Pd", "Pd", "Pd", "In", "In", "In", "In", "In", "In"], "cartesian_positions_angstrom": [[-1.0, 10.415, -15.156], [-3.182, 6.282, -15.158], [-3.893, 11.832, -15.062], [-0.287, 4.864, -15.065], [-0.004, 2.086, -15.135], [-0.712, 7.611, -15.285], [-3.471, 9.084, -15.283], [-5.916, 7.653, -14.85], [1.732, 9.043, -14.848], [-5.583, 4.864, -15.092], [-2.774, 3.484, -15.092], [2.084, 6.261, -15.035], [-1.756, 5.604, -12.929], [-2.426, 11.091, -12.926], [-2.09, 8.348, -12.91], [-1.205, 2.915, -12.736], [-7.152, 5.432, -12.734], [-4.178, 4.173, -12.764], [0.638, 7.015, -12.704], [-4.82, 9.679, -12.705], [-4.416, 6.848, -12.461], [0.235, 9.848, -12.46], [-2.505, 6.227, -10.431], [-1.674, 10.466, -10.43], [-5.912, 6.35, -10.294], [-2.438, 1.993, -10.295], [2.085, 6.259, -10.316], [-2.087, 8.346, -8.952], [-6.193, 4.185, -8.884], [-2.156, 4.159, -8.885], [2.134, 8.314, -8.81], [2.041, 4.204, -8.81], [-0.029, 8.307, -7.402], [-4.174, 4.173, -7.322], [-4.145, 8.388, -7.402], [0.076, 0.002, -7.386], [-0.076, 4.17, -7.387], [-4.177, 2.051, -5.905], [-4.172, 6.296, -5.905], [-4.165, 10.448, -5.901], [-0.0, 2.086, -5.91], [-0.01, 6.247, -5.901], [2.087, 6.262, -4.428], [-2.087, 2.087, -4.428], [-2.087, 6.262, -4.428], [-2.087, 10.436, -4.428], [-6.262, 6.262, -4.428], [2.087, 8.349, -2.952], [-2.087, 4.174, -2.952], [-2.087, 8.349, -2.952], [-6.262, 4.174, -2.952], [2.087, 4.174, -2.952], [-4.174, 8.349, -1.476], [0.0, 0.0, -1.476], [0.0, 4.174, -1.476], [0.0, 8.349, -1.476], [-4.174, 4.174, -1.476], [-4.174, 10.436, 0.0], [0.0, 2.087, 0.0], [0.0, 6.262, 0.0], [-4.174, 2.087, 0.0], [-4.174, 6.262, 0.0], [-2.087, 6.262, 1.476], [-2.087, 10.436, 1.476], [-6.262, 6.262, 1.476], [2.087, 6.262, 1.476], [-2.087, 2.087, 1.476], [-2.087, 8.349, 2.952], [-6.262, 4.174, 2.952], [2.087, 4.174, 2.952], [2.087, 8.349, 2.952], [-2.087, 4.174, 2.952], [0.0, 4.174, 4.428], [0.0, 8.349, 4.428], [-4.174, 4.174, 4.428], [-4.174, 8.349, 4.428], [0.0, 0.0, 4.428], [-0.007, 6.262, 5.91], [-4.17, 2.088, 5.91], [-4.159, 6.26, 5.904], [-4.176, 10.436, 5.899], [-0.016, 2.09, 5.904], [-6.262, 6.263, 7.35], [2.088, 6.284, 7.375], [-2.092, 2.11, 7.409], [-2.084, 6.242, 7.41], [-2.09, 10.417, 7.375], [-6.291, 4.174, 8.817], [-6.237, 8.352, 8.816], [-2.085, 8.342, 8.874], [2.082, 8.359, 8.874], [-2.089, 4.176, 8.923], [-4.253, 4.172, 10.335], [0.074, 4.182, 10.335], [-0.001, 8.352, 10.361], [0.008, 0.019, 10.335], [-4.186, 8.334, 10.333], [0.032, 6.263, 11.851], [-4.177, 10.438, 11.805], [-0.037, 10.441, 11.852], [-4.238, 6.255, 11.837], [0.057, 2.1, 11.839], [-2.115, 5.712, 13.191], [-2.066, 2.656, 13.19], [2.122, 6.47, 13.36], [-2.127, 10.233, 13.36], [-6.264, 6.274, 13.451], [-2.092, 4.186, 15.456], [-7.342, 4.156, 15.656], [-5.186, 8.402, 15.658], [-1.819, 1.302, 15.738], [-2.358, 7.08, 15.735], [-4.512, 2.805, 15.857], [0.33, 5.582, 15.859], [2.752, 6.949, 15.865], [-2.756, 9.784, 15.868], [-4.936, 5.561, 15.764], [0.759, 2.827, 15.764], [-0.354, 0.709, 18.064], [-3.821, 7.68, 18.061], [-3.106, 2.08, 18.176], [1.772, 4.876, 18.23], [-5.947, 3.513, 18.23], [-1.07, 6.313, 18.179], [-3.455, 4.899, 17.988], [-0.719, 3.491, 17.989], [-1.357, 9.064, 18.145], [1.357, 7.676, 18.144], [-6.262, 6.282, 18.074], [-4.175, 10.456, 18.18], [-2.748, 9.793, 20.538], [-4.862, 5.574, 20.39], [2.749, 6.947, 20.537], [0.689, 2.819, 20.392], [0.0, 8.37, 20.554], [-2.086, 4.195, 20.316], [-4.492, 2.804, 20.523], [-2.443, 6.988, 20.527], [-7.34, 4.208, 20.527], [-5.181, 8.359, 20.526], [-1.73, 1.404, 20.525], [0.319, 5.588, 20.524], [-3.805, 7.629, 22.898], [-5.89, 3.488, 22.852], [1.72, 4.907, 22.852], [-0.365, 0.767, 22.897], [-1.046, 6.306, 22.967], [-3.126, 2.088, 22.961], [-1.406, 9.06, 22.887], [-3.441, 4.873, 22.779], [-4.173, 10.459, 22.87], [-6.26, 6.284, 22.75], [1.41, 7.682, 22.886], [-0.729, 3.521, 22.78]]}}, {"contact_face": "(100)", "contact_strains_percent": [1.0, 1.0], "area_angstrom2": 87.1, "formula": "In80P41Pd34", "electron_barrier_eV": 0.5, "hole_barrier_eV": 0.84, "interface_energy_J_per_m2": 0.84, "rough_electron_barriers_at_the_semiconductors_upper_and_lower_faces_from_the_field_in_its_middle_eV": [0.65, 0.35], "k_mesh": [4, 4, 1], "largest_force_eV_per_angstrom": 0.038, "relaxation_settled": true, "thickest_mixed_layer_angstrom": 0.0, "contact_atoms": 74, "contact_atoms_over_3.6_angstrom_from_the_semiconductors": 55, "structure_from_the_learned_potential": {"lattice_angstrom": [[4.174, 8.349, 0.0], [-8.349, 4.174, 0.0], [-4.758, -1.262, 40.016]], "species": ["In", "In", "In", "In", "In", "In", "In", "In", "Pd", "Pd", "Pd", "Pd", "Pd", "Pd", "Pd", "Pd", "In", "In", "In", "In", "In", "In", "In", "In", "Pd", "P", "P", "In", "In", "In", "In", "In", "P", "P", "P", "P", "P", "In", "In", "In", "In", "In", "P", "P", "P", "P", "P", "In", "In", "In", "In", "In", "P", "P", "P", "P", "P", "In", "In", "In", "In", "In", "P", "P", "P", "P", "P", "In", "In", "In", "In", "In", "P", "P", "P", "P", "P", "In", "In", "In", "In", "In", "P", "P", "P", "P", "P", "In", "In", "In", "In", "In", "P", "P", "P", "P", "P", "In", "In", "In", "In", "In", "P", "P", "P", "P", "Pd", "In", "In", "In", "In", "In", "In", "In", "In", "Pd", "Pd", "Pd", "Pd", "Pd", "Pd", "Pd", "Pd", "In", "In", "In", "In", "In", "In", "In", "In", "Pd", "Pd", "Pd", "Pd", "Pd", "Pd", "Pd", "Pd", "In", "In", "In", "In", "In", "In", "In", "In", "Pd", "Pd", "Pd", "Pd", "Pd", "Pd", "Pd", "Pd"], "cartesian_positions_angstrom": [[-0.903, 4.065, -16.68], [0.88, 8.375, -16.669], [0.036, 1.049, -16.681], [-4.197, 3.102, -16.677], [-3.253, 10.525, -16.612], [-5.046, 6.229, -16.621], [-2.11, 7.321, -16.632], [2.106, 5.192, -16.626], [-2.096, 2.048, -15.16], [-0.008, 6.221, -15.106], [-1.256, 9.513, -15.061], [1.271, 2.999, -15.074], [2.936, 7.354, -15.046], [-2.936, 5.142, -15.068], [-6.229, 4.198, -14.96], [-4.16, 8.371, -14.878], [-0.035, 0.876, -13.529], [-4.126, 3.276, -13.525], [0.91, 8.47, -13.481], [-0.931, 4.006, -13.498], [2.166, 5.187, -13.363], [-2.162, 7.306, -13.374], [-5.114, 6.226, -13.24], [-3.219, 10.487, -13.241], [-0.003, 6.231, -12.262], [0.122, 10.089, -11.563], [-0.121, 2.417, -11.569], [-6.107, 6.322, -10.514], [-2.241, 10.373, -10.51], [1.699, 6.192, -10.291], [-1.723, 6.328, -10.307], [-2.086, 2.081, -10.064], [-6.261, 4.174, -9.033], [-6.214, 8.307, -8.86], [-2.136, 8.385, -8.862], [2.119, 8.24, -8.794], [-2.117, 4.277, -8.801], [-0.022, 8.364, -7.367], [-4.252, 4.202, -7.416], [-4.176, 8.348, -7.347], [0.08, -0.029, -7.413], [0.018, 4.157, -7.368], [-4.179, 2.116, -5.922], [-4.189, 6.255, -5.897], [-4.158, 10.438, -5.896], [0.006, 2.056, -5.92], [0.0, 6.26, -5.908], [2.087, 6.262, -4.428], [-2.087, 2.087, -4.428], [-2.087, 6.262, -4.428], [-2.087, 10.436, -4.428], [-6.262, 6.262, -4.428], [2.087, 8.349, -2.952], [-2.087, 4.174, -2.952], [-2.087, 8.349, -2.952], [-6.262, 4.174, -2.952], [2.087, 4.174, -2.952], [-4.174, 8.349, -1.476], [0.0, 0.0, -1.476], [0.0, 4.174, -1.476], [0.0, 8.349, -1.476], [-4.174, 4.174, -1.476], [-4.174, 10.436, 0.0], [0.0, 2.087, 0.0], [0.0, 6.262, 0.0], [-4.174, 2.087, 0.0], [-4.174, 6.262, 0.0], [-2.087, 6.262, 1.476], [-2.087, 10.436, 1.476], [-6.262, 6.262, 1.476], [2.087, 6.262, 1.476], [-2.087, 2.087, 1.476], [-2.087, 8.349, 2.952], [-6.262, 4.174, 2.952], [2.087, 4.174, 2.952], [2.087, 8.349, 2.952], [-2.087, 4.174, 2.952], [0.0, 4.174, 4.428], [0.0, 8.349, 4.428], [-4.174, 4.174, 4.428], [-4.174, 8.349, 4.428], [0.0, 0.0, 4.428], [0.015, 6.254, 5.886], [-4.124, 2.089, 5.87], [-4.18, 6.275, 5.92], [-4.224, 10.436, 5.922], [-0.011, 2.077, 5.914], [-6.281, 6.345, 7.399], [2.034, 6.255, 7.452], [-2.088, 2.012, 7.428], [-2.062, 6.252, 7.366], [-2.059, 10.47, 7.273], [-1.971, 8.412, 8.734], [-6.267, 4.191, 8.758], [-2.037, 4.135, 8.816], [1.959, 8.299, 8.992], [1.989, 4.198, 8.996], [-4.079, 8.405, 10.134], [-4.166, 12.42, 10.231], [-4.188, 4.157, 10.204], [-0.134, 4.261, 10.571], [-0.161, 8.149, 10.589], [-3.535, 6.317, 11.435], [-3.678, 10.406, 11.669], [-0.019, 1.889, 11.777], [-3.92, 2.329, 11.979], [-1.265, 6.127, 12.15], [-1.774, 11.095, 13.54], [-2.588, 4.017, 13.622], [-1.572, 1.018, 13.684], [-0.599, 8.18, 13.736], [0.535, 5.054, 13.702], [-6.762, 5.943, 13.734], [-4.944, 10.227, 13.788], [-3.857, 7.05, 13.799], [1.594, 7.4, 15.263], [-4.794, 4.764, 15.245], [-5.919, 8.089, 15.278], [-2.75, 9.082, 15.299], [-3.605, 12.195, 15.341], [-1.744, 6.076, 15.357], [-3.592, 1.855, 15.408], [-0.531, 3.045, 15.392], [-2.69, 3.966, 16.942], [-0.579, 8.146, 16.938], [-1.577, 11.115, 16.932], [0.449, 5.161, 16.904], [-6.854, 6.003, 16.946], [-4.768, 10.195, 16.932], [-1.461, 0.902, 16.97], [-3.839, 7.029, 16.943], [-4.821, 4.907, 18.551], [-3.562, 1.824, 18.606], [-0.547, 3.075, 18.56], [-7.753, 3.823, 18.564], [-2.716, 9.07, 18.56], [-1.729, 6.095, 18.517], [1.592, 7.198, 18.502], [-5.921, 8.167, 18.502], [-3.841, 7.062, 20.148], [-2.672, 3.99, 20.164], [0.398, 5.133, 20.142], [-6.862, 6.025, 20.149], [-5.712, 2.799, 20.164], [-0.564, 8.122, 20.145], [-1.46, 0.822, 20.153], [-4.772, 10.188, 20.148], [-4.785, 4.956, 21.792], [-3.496, 1.808, 21.725], [-0.558, 2.993, 21.752], [-7.742, 3.844, 21.775], [-2.7, 9.102, 21.729], [-1.76, 6.116, 21.794], [1.554, 7.14, 21.776], [-5.987, 8.177, 21.727]]}, "structure_relaxed_in_r2scan": {"lattice_angstrom": [[4.174, 8.349, 0.0], [-8.349, 4.174, 0.0], [-4.762, -1.26, 40.023]], "species": ["In", "In", "In", "In", "In", "In", "In", "In", "Pd", "Pd", "Pd", "Pd", "Pd", "Pd", "Pd", "Pd", "In", "In", "In", "In", "In", "In", "In", "In", "Pd", "P", "P", "In", "In", "In", "In", "In", "P", "P", "P", "P", "P", "In", "In", "In", "In", "In", "P", "P", "P", "P", "P", "In", "In", "In", "In", "In", "P", "P", "P", "P", "P", "In", "In", "In", "In", "In", "P", "P", "P", "P", "P", "In", "In", "In", "In", "In", "P", "P", "P", "P", "P", "In", "In", "In", "In", "In", "P", "P", "P", "P", "P", "In", "In", "In", "In", "In", "P", "P", "P", "P", "P", "In", "In", "In", "In", "In", "P", "P", "P", "P", "Pd", "In", "In", "In", "In", "In", "In", "In", "In", "Pd", "Pd", "Pd", "Pd", "Pd", "Pd", "Pd", "Pd", "In", "In", "In", "In", "In", "In", "In", "In", "Pd", "Pd", "Pd", "Pd", "Pd", "Pd", "Pd", "Pd", "In", "In", "In", "In", "In", "In", "In", "In", "Pd", "Pd", "Pd", "Pd", "Pd", "Pd", "Pd", "Pd"], "cartesian_positions_angstrom": [[-0.936, 4.096, -16.669], [0.929, 8.379, -16.66], [0.02, 1.042, -16.671], [-4.169, 3.103, -16.655], [-3.244, 10.492, -16.611], [-5.078, 6.202, -16.617], [-2.092, 7.305, -16.634], [2.095, 5.207, -16.63], [-2.078, 2.06, -15.154], [0.004, 6.231, -15.092], [-1.222, 9.493, -15.073], [1.223, 3.019, -15.097], [2.98, 7.363, -15.019], [-2.968, 5.172, -15.026], [-6.263, 4.156, -14.997], [-4.171, 8.32, -14.963], [0.002, 0.878, -13.511], [-4.151, 3.289, -13.511], [0.943, 8.468, -13.473], [-0.944, 4.033, -13.484], [2.145, 5.178, -13.421], [-2.136, 7.321, -13.405], [-5.113, 6.224, -13.262], [-3.251, 10.436, -13.262], [0.008, 6.247, -12.232], [0.128, 10.074, -11.568], [-0.145, 2.439, -11.571], [-6.118, 6.328, -10.54], [-2.244, 10.373, -10.537], [1.721, 6.191, -10.276], [-1.71, 6.326, -10.28], [-2.096, 2.082, -10.057], [-6.264, 4.176, -9.048], [-6.201, 8.295, -8.855], [-2.148, 8.397, -8.86], [2.121, 8.246, -8.782], [-2.121, 4.272, -8.788], [-0.028, 8.362, -7.373], [-4.264, 4.2, -7.418], [-4.173, 8.347, -7.331], [0.088, -0.026, -7.415], [0.026, 4.158, -7.374], [-4.182, 2.112, -5.924], [-4.188, 6.249, -5.892], [-4.16, 10.445, -5.893], [0.006, 2.061, -5.923], [-0.0, 6.26, -5.908], [2.087, 6.262, -4.428], [-2.087, 2.087, -4.428], [-2.087, 6.262, -4.428], [-2.087, 10.436, -4.428], [-6.262, 6.262, -4.428], [2.087, 8.349, -2.952], [-2.087, 4.174, -2.952], [-2.087, 8.349, -2.952], [-6.262, 4.174, -2.952], [2.087, 4.174, -2.952], [-4.174, 8.349, -1.476], [0.0, 0.0, -1.476], [0.0, 4.174, -1.476], [0.0, 8.349, -1.476], [-4.174, 4.174, -1.476], [-4.174, 10.436, 0.0], [0.0, 2.087, 0.0], [0.0, 6.262, 0.0], [-4.174, 2.087, 0.0], [-4.174, 6.262, 0.0], [-2.087, 6.262, 1.476], [-2.087, 10.436, 1.476], [-6.262, 6.262, 1.476], [2.087, 6.262, 1.476], [-2.087, 2.087, 1.476], [-2.087, 8.349, 2.952], [-6.262, 4.174, 2.952], [2.087, 4.174, 2.952], [2.087, 8.349, 2.952], [-2.087, 4.174, 2.952], [0.0, 4.174, 4.428], [0.0, 8.349, 4.428], [-4.174, 4.174, 4.428], [-4.174, 8.349, 4.428], [0.0, 0.0, 4.428], [0.014, 6.257, 5.884], [-4.123, 2.091, 5.865], [-4.182, 6.275, 5.92], [-4.223, 10.44, 5.922], [-0.017, 2.078, 5.919], [-6.282, 6.348, 7.401], [2.034, 6.261, 7.451], [-2.098, 2.018, 7.434], [-2.061, 6.253, 7.367], [-2.054, 10.478, 7.268], [-1.958, 8.419, 8.718], [-6.259, 4.196, 8.763], [-2.043, 4.141, 8.821], [1.942, 8.305, 8.999], [1.979, 4.208, 8.994], [-4.073, 8.428, 10.101], [-4.171, 12.428, 10.218], [-4.186, 4.204, 10.225], [-0.149, 4.253, 10.591], [-0.184, 8.137, 10.612], [-3.543, 6.372, 11.421], [-3.646, 10.424, 11.656], [-0.034, 1.876, 11.794], [-3.875, 2.372, 12.014], [-1.266, 6.126, 12.18], [-1.78, 11.104, 13.502], [-2.57, 4.036, 13.62], [-1.6, 0.991, 13.675], [-0.577, 8.166, 13.752], [0.547, 5.013, 13.688], [-6.745, 5.962, 13.722], [-4.928, 10.203, 13.766], [-3.838, 7.045, 13.805], [1.616, 7.348, 15.263], [-4.823, 4.775, 15.254], [-5.891, 8.105, 15.281], [-2.728, 9.101, 15.33], [-3.59, 12.213, 15.334], [-1.742, 6.034, 15.341], [-3.626, 1.812, 15.46], [-0.555, 2.999, 15.406], [-2.71, 3.947, 16.93], [-0.577, 8.106, 16.94], [-1.584, 11.139, 16.934], [0.457, 5.132, 16.891], [-6.863, 6.008, 16.936], [-4.766, 10.205, 16.916], [-1.474, 0.879, 16.966], [-3.806, 7.038, 16.922], [-4.812, 4.974, 18.526], [-3.615, 1.813, 18.586], [-0.573, 3.028, 18.559], [-7.793, 3.835, 18.565], [-2.683, 9.12, 18.551], [-1.701, 6.054, 18.474], [1.576, 7.161, 18.498], [-5.878, 8.129, 18.462], [-3.795, 7.064, 20.146], [-2.671, 3.984, 20.166], [0.42, 5.085, 20.143], [-6.871, 6.039, 20.162], [-5.719, 2.847, 20.164], [-0.556, 8.087, 20.148], [-1.507, 0.804, 20.161], [-4.783, 10.185, 20.153], [-4.788, 4.985, 21.8], [-3.562, 1.799, 21.735], [-0.588, 2.953, 21.813], [-7.78, 3.866, 21.78], [-2.676, 9.132, 21.697], [-1.73, 6.097, 21.816], [1.537, 7.09, 21.846], [-5.918, 8.165, 21.746]]}}, {"contact_face": "(100)", "contact_strains_percent": [-4.8, -4.8], "area_angstrom2": 87.1, "formula": "In95P47Pd36", "electron_barrier_eV": 0.53, "hole_barrier_eV": 0.8, "interface_energy_J_per_m2": 0.98, "k_mesh": [4, 4, 1], "largest_force_eV_per_angstrom": 0.076, "relaxation_settled": true, "thickest_mixed_layer_angstrom": 0.0, "contact_atoms": 81, "contact_atoms_over_3.6_angstrom_from_the_semiconductors": 63, "structure_from_the_learned_potential": {"lattice_angstrom": [[4.174, 8.349, 0.0], [-8.349, 4.174, 0.0], [3.592, 2.185, 46.238]], "species": ["Pd", "Pd", "Pd", "Pd", "Pd", "Pd", "Pd", "Pd", "Pd", "In", "In", "In", "In", "In", "In", "In", "In", "In", "P", "In", "In", "In", "In", "In", "P", "P", "P", "P", "P", "In", "In", "In", "In", "In", "P", "P", "P", "P", "P", "In", "In", "In", "In", "In", "P", "P", "P", "P", "P", "In", "In", "In", "In", "In", "P", "P", "P", "P", "P", "In", "In", "In", "In", "In", "P", "P", "P", "P", "P", "In", "In", "In", "In", "In", "P", "P", "P", "P", "P", "In", "In", "In", "In", "In", "P", "P", "P", "P", "P", "In", "In", "In", "In", "In", "P", "P", "P", "P", "P", "In", "In", "In", "In", "In", "P", "P", "P", "P", "P", "In", "In", "In", "In", "In", "P", "In", "In", "In", "In", "In", "In", "In", "In", "In", "Pd", "Pd", "Pd", "Pd", "Pd", "Pd", "Pd", "Pd", "Pd", "In", "In", "In", "In", "In", "In", "In", "In", "In", "Pd", "Pd", "Pd", "Pd", "Pd", "Pd", "Pd", "Pd", "Pd", "In", "In", "In", "In", "In", "In", "In", "In", "In", "Pd", "Pd", "Pd", "Pd", "Pd", "Pd", "Pd", "Pd", "Pd", "In", "In", "In", "In", "In", "In", "In", "In", "In"], "cartesian_positions_angstrom": [[0.55, 9.008, -17.828], [-3.563, 7.659, -17.829], [3.431, 7.673, -17.833], [-5.011, 4.854, -17.793], [2.023, 4.789, -17.788], [-2.205, 3.539, -17.755], [0.633, 2.028, -17.677], [-2.182, 10.418, -17.679], [-0.807, 6.27, -17.636], [-1.55, 1.46, -16.151], [1.359, 6.869, -16.135], [-4.273, 9.708, -16.055], [-2.926, 5.58, -16.004], [-4.309, 2.792, -15.974], [-0.033, 4.143, -15.984], [-1.509, 8.336, -15.898], [-5.63, 6.929, -15.87], [-7.036, 4.162, -15.875], [1.975, 8.348, -14.185], [-3.891, 8.333, -13.471], [-3.553, 4.115, -13.367], [-0.55, 4.149, -13.228], [-3.98, 12.428, -13.232], [-0.388, 8.435, -13.157], [-4.14, 6.247, -11.956], [0.026, 2.064, -11.823], [-0.071, 6.247, -11.818], [-4.101, 10.328, -11.79], [-4.221, 2.182, -11.75], [-6.21, 6.296, -10.401], [2.081, 6.244, -10.4], [-2.083, 2.021, -10.333], [-2.143, 6.263, -10.317], [-2.094, 10.476, -10.234], [-6.248, 8.354, -8.884], [-2.1, 4.145, -8.876], [2.09, 8.298, -8.86], [-6.258, 4.244, -8.841], [-2.086, 8.342, -8.829], [0.005, 8.324, -7.37], [-4.167, 4.17, -7.372], [-4.183, 8.357, -7.372], [-0.002, 0.015, -7.376], [-0.002, 4.169, -7.415], [-4.173, 2.076, -5.906], [-4.173, 6.262, -5.9], [-4.173, 10.444, -5.904], [-0.004, 2.098, -5.907], [0.005, 6.239, -5.904], [2.087, 6.262, -4.428], [-2.087, 2.087, -4.428], [-2.087, 6.262, -4.428], [-2.087, 10.436, -4.428], [-6.262, 6.262, -4.428], [2.087, 8.349, -2.952], [-2.087, 4.174, -2.952], [-2.087, 8.349, -2.952], [-6.262, 4.174, -2.952], [2.087, 4.174, -2.952], [-4.174, 8.349, -1.476], [0.0, 0.0, -1.476], [0.0, 4.174, -1.476], [0.0, 8.349, -1.476], [-4.174, 4.174, -1.476], [-4.174, 10.436, 0.0], [0.0, 2.087, 0.0], [0.0, 6.262, 0.0], [-4.174, 2.087, 0.0], [-4.174, 6.262, 0.0], [-2.087, 6.262, 1.476], [-2.087, 10.436, 1.476], [-6.262, 6.262, 1.476], [2.087, 6.262, 1.476], [-2.087, 2.087, 1.476], [-2.087, 8.349, 2.952], [-6.262, 4.174, 2.952], [2.087, 4.174, 2.952], [2.087, 8.349, 2.952], [-2.087, 4.174, 2.952], [0.0, 4.174, 4.428], [0.0, 8.349, 4.428], [-4.174, 4.174, 4.428], [-4.174, 8.349, 4.428], [0.0, 0.0, 4.428], [0.006, 6.261, 5.902], [-4.16, 2.091, 5.907], [-4.184, 6.26, 5.905], [-4.16, 10.434, 5.903], [-0.021, 2.083, 5.905], [-6.286, 6.259, 7.369], [2.1, 6.273, 7.372], [-2.092, 2.092, 7.417], [-2.09, 6.255, 7.372], [-2.07, 10.438, 7.378], [2.084, 4.175, 8.828], [-2.016, 8.346, 8.844], [-6.31, 4.174, 8.859], [-2.113, 4.191, 8.878], [2.095, 8.338, 8.884], [-4.134, 8.359, 10.237], [0.006, 4.23, 10.318], [-4.241, 4.178, 10.334], [0.035, 8.298, 10.401], [-0.013, 0.009, 10.4], [-4.078, 6.313, 11.75], [-4.278, 10.369, 11.794], [-0.01, 2.16, 11.819], [-0.02, 10.416, 11.819], [-0.01, 6.23, 11.954], [-6.175, 6.647, 13.157], [-2.175, 10.24, 13.23], [-2.113, 2.641, 13.222], [-2.143, 5.621, 13.361], [2.073, 5.981, 13.474], [-6.255, 4.285, 14.184], [-2.069, 9.108, 15.863], [0.696, 7.702, 15.86], [-6.252, 7.75, 15.899], [-3.444, 6.378, 15.97], [-2.086, 2.112, 15.974], [-0.656, 4.997, 16.004], [-4.876, 10.514, 16.055], [-4.778, 3.623, 16.14], [-7.719, 4.886, 16.146], [0.035, 2.882, 17.642], [-0.029, 9.791, 17.666], [-4.162, 8.426, 17.67], [-2.701, 4.281, 17.755], [2.716, 8.4, 17.776], [-1.379, 7.088, 17.78], [-5.572, 5.7, 17.822], [-2.734, 11.163, 17.834], [1.423, 5.638, 17.832], [-2.076, 2.17, 19.506], [-7.653, 4.958, 19.543], [-4.842, 3.559, 19.544], [0.693, 7.743, 19.549], [-4.853, 10.505, 19.563], [-2.076, 9.11, 19.56], [-0.681, 4.95, 19.546], [-6.252, 7.744, 19.559], [-3.457, 6.358, 19.535], [2.792, 8.446, 21.31], [-2.763, 11.213, 21.305], [0.022, 9.831, 21.338], [1.402, 5.646, 21.313], [-4.16, 8.424, 21.358], [-1.38, 7.041, 21.334], [0.004, 2.858, 21.337], [-5.551, 5.656, 21.303], [-2.764, 4.249, 21.306], [-2.073, 2.168, 23.118], [-7.63, 4.95, 23.116], [-4.866, 3.566, 23.118], [0.713, 7.732, 23.115], [-4.86, 10.524, 23.107], [-2.071, 9.135, 23.122], [-0.675, 4.952, 23.118], [-6.258, 7.732, 23.123], [-3.469, 6.337, 23.114], [2.81, 8.422, 24.892], [-2.784, 11.21, 24.93], [0.018, 9.822, 24.912], [1.416, 5.657, 24.937], [-4.167, 8.442, 24.892], [-1.375, 7.039, 24.902], [0.007, 2.867, 24.925], [-5.547, 5.654, 24.929], [-2.761, 4.258, 24.884], [-2.081, 2.164, 26.674], [-7.646, 4.944, 26.69], [-4.842, 3.564, 26.671], [0.715, 7.743, 26.689], [-4.857, 10.519, 26.728], [-2.079, 9.114, 26.684], [-0.692, 4.961, 26.699], [-6.246, 7.75, 26.688], [-3.448, 6.344, 26.672]]}, "structure_relaxed_in_r2scan": {"lattice_angstrom": [[4.174, 8.349, 0.0], [-8.349, 4.174, 0.0], [3.575, 2.186, 46.15]], "species": ["Pd", "Pd", "Pd", "Pd", "Pd", "Pd", "Pd", "Pd", "Pd", "In", "In", "In", "In", "In", "In", "In", "In", "In", "P", "In", "In", "In", "In", "In", "P", "P", "P", "P", "P", "In", "In", "In", "In", "In", "P", "P", "P", "P", "P", "In", "In", "In", "In", "In", "P", "P", "P", "P", "P", "In", "In", "In", "In", "In", "P", "P", "P", "P", "P", "In", "In", "In", "In", "In", "P", "P", "P", "P", "P", "In", "In", "In", "In", "In", "P", "P", "P", "P", "P", "In", "In", "In", "In", "In", "P", "P", "P", "P", "P", "In", "In", "In", "In", "In", "P", "P", "P", "P", "P", "In", "In", "In", "In", "In", "P", "P", "P", "P", "P", "In", "In", "In", "In", "In", "P", "In", "In", "In", "In", "In", "In", "In", "In", "In", "Pd", "Pd", "Pd", "Pd", "Pd", "Pd", "Pd", "Pd", "Pd", "In", "In", "In", "In", "In", "In", "In", "In", "In", "Pd", "Pd", "Pd", "Pd", "Pd", "Pd", "Pd", "Pd", "Pd", "In", "In", "In", "In", "In", "In", "In", "In", "In", "Pd", "Pd", "Pd", "Pd", "Pd", "Pd", "Pd", "Pd", "Pd", "In", "In", "In", "In", "In", "In", "In", "In", "In"], "cartesian_positions_angstrom": [[0.541, 9.005, -17.808], [-3.525, 7.655, -17.884], [3.432, 7.656, -17.831], [-5.005, 4.853, -17.804], [2.04, 4.79, -17.81], [-2.201, 3.545, -17.745], [0.636, 2.006, -17.703], [-2.165, 10.42, -17.725], [-0.814, 6.268, -17.629], [-1.542, 1.463, -16.15], [1.355, 6.838, -16.123], [-4.244, 9.706, -16.087], [-2.926, 5.603, -15.988], [-4.294, 2.793, -16.002], [-0.034, 4.12, -16.009], [-1.518, 8.349, -15.872], [-5.624, 6.935, -15.912], [-7.001, 4.154, -15.855], [2.017, 8.329, -14.196], [-4.032, 8.334, -13.482], [-3.654, 4.122, -13.37], [-0.513, 4.164, -13.253], [-3.948, 12.434, -13.224], [-0.336, 8.451, -13.189], [-4.163, 6.252, -11.941], [0.022, 2.076, -11.828], [-0.07, 6.264, -11.828], [-4.107, 10.326, -11.795], [-4.217, 2.177, -11.739], [-6.225, 6.307, -10.382], [2.078, 6.248, -10.4], [-2.074, 2.024, -10.335], [-2.137, 6.261, -10.327], [-2.096, 10.469, -10.237], [-6.258, 8.365, -8.878], [-2.098, 4.149, -8.879], [2.089, 8.302, -8.866], [-6.267, 4.241, -8.845], [-2.088, 8.338, -8.834], [0.006, 8.328, -7.374], [-4.169, 4.171, -7.38], [-4.185, 8.357, -7.375], [-0.004, 0.016, -7.377], [-0.006, 4.172, -7.406], [-4.174, 2.078, -5.91], [-4.174, 6.262, -5.906], [-4.173, 10.446, -5.906], [-0.005, 2.099, -5.906], [0.003, 6.245, -5.904], [2.087, 6.262, -4.428], [-2.087, 2.087, -4.428], [-2.087, 6.262, -4.428], [-2.087, 10.436, -4.428], [-6.262, 6.262, -4.428], [2.087, 8.349, -2.952], [-2.087, 4.174, -2.952], [-2.087, 8.349, -2.952], [-6.262, 4.174, -2.952], [2.087, 4.174, -2.952], [-4.174, 8.349, -1.476], [0.0, 0.0, -1.476], [0.0, 4.174, -1.476], [0.0, 8.349, -1.476], [-4.174, 4.174, -1.476], [-4.174, 10.436, 0.0], [0.0, 2.087, 0.0], [0.0, 6.262, 0.0], [-4.174, 2.087, 0.0], [-4.174, 6.262, 0.0], [-2.087, 6.262, 1.476], [-2.087, 10.436, 1.476], [-6.262, 6.262, 1.476], [2.087, 6.262, 1.476], [-2.087, 2.087, 1.476], [-2.087, 8.349, 2.952], [-6.262, 4.174, 2.952], [2.087, 4.174, 2.952], [2.087, 8.349, 2.952], [-2.087, 4.174, 2.952], [0.0, 4.174, 4.428], [0.0, 8.349, 4.428], [-4.174, 4.174, 4.428], [-4.174, 8.349, 4.428], [0.0, 0.0, 4.428], [0.003, 6.262, 5.908], [-4.159, 2.092, 5.907], [-4.181, 6.262, 5.911], [-4.162, 10.435, 5.907], [-0.014, 2.085, 5.906], [-6.28, 6.258, 7.377], [2.098, 6.272, 7.378], [-2.086, 2.094, 7.409], [-2.088, 6.257, 7.383], [-2.069, 10.44, 7.378], [2.082, 4.176, 8.842], [-2.018, 8.355, 8.85], [-6.302, 4.174, 8.868], [-2.108, 4.186, 8.886], [2.107, 8.346, 8.883], [-4.136, 8.36, 10.248], [0.005, 4.224, 10.335], [-4.233, 4.161, 10.341], [0.048, 8.313, 10.387], [-0.007, 0.011, 10.402], [-4.075, 6.302, 11.749], [-4.272, 10.373, 11.805], [0.013, 2.155, 11.839], [-0.006, 10.415, 11.839], [-0.003, 6.254, 11.95], [-6.149, 6.59, 13.202], [-2.169, 10.211, 13.245], [-2.089, 2.586, 13.264], [-2.132, 5.757, 13.387], [2.084, 6.142, 13.49], [-6.258, 4.244, 14.22], [-2.09, 9.089, 15.884], [0.692, 7.704, 15.924], [-6.233, 7.771, 15.885], [-3.442, 6.374, 16.031], [-2.111, 2.119, 16.024], [-0.631, 5.001, 15.995], [-4.881, 10.495, 16.106], [-4.778, 3.628, 16.179], [-7.752, 4.88, 16.153], [0.032, 2.894, 17.635], [-0.052, 9.792, 17.71], [-4.168, 8.42, 17.75], [-2.685, 4.271, 17.777], [2.712, 8.39, 17.819], [-1.371, 7.075, 17.819], [-5.589, 5.711, 17.852], [-2.751, 11.169, 17.885], [1.417, 5.613, 17.904], [-2.068, 2.169, 19.51], [-7.659, 4.969, 19.543], [-4.844, 3.569, 19.536], [0.688, 7.741, 19.57], [-4.859, 10.513, 19.584], [-2.066, 9.103, 19.569], [-0.684, 4.94, 19.564], [-6.277, 7.73, 19.58], [-3.458, 6.34, 19.539], [2.793, 8.455, 21.291], [-2.752, 11.199, 21.297], [0.017, 9.846, 21.325], [1.402, 5.644, 21.335], [-4.16, 8.421, 21.318], [-1.396, 7.028, 21.35], [-0.004, 2.855, 21.375], [-5.562, 5.656, 21.311], [-2.768, 4.234, 21.292], [-2.084, 2.169, 23.098], [-7.628, 4.933, 23.091], [-4.871, 3.565, 23.101], [0.709, 7.732, 23.089], [-4.85, 10.522, 23.068], [-2.078, 9.139, 23.104], [-0.678, 4.95, 23.101], [-6.253, 7.736, 23.108], [-3.475, 6.332, 23.086], [2.802, 8.414, 24.818], [-2.808, 11.206, 24.925], [0.017, 9.821, 24.863], [1.439, 5.653, 24.892], [-4.176, 8.437, 24.864], [-1.392, 7.034, 24.843], [-0.001, 2.85, 24.859], [-5.546, 5.665, 24.87], [-2.764, 4.261, 24.859], [-2.068, 2.15, 26.604], [-7.66, 4.948, 26.64], [-4.855, 3.57, 26.595], [0.717, 7.732, 26.615], [-4.871, 10.523, 26.679], [-2.083, 9.108, 26.624], [-0.68, 4.958, 26.627], [-6.264, 7.742, 26.647], [-3.46, 6.343, 26.616]]}}, {"contact_face": "(210)", "contact_strains_percent": [4.3, -6.7], "area_angstrom2": 69.7, "formula": "In63P36Pd25", "electron_barrier_eV": 0.48, "hole_barrier_eV": 0.85, "interface_energy_J_per_m2": 0.83, "rough_electron_barriers_at_the_semiconductors_upper_and_lower_faces_from_the_field_in_its_middle_eV": [0.43, 0.54], "k_mesh": [4, 4, 1], "largest_force_eV_per_angstrom": 0.049, "relaxation_settled": true, "thickest_mixed_layer_angstrom": 0.3, "contact_atoms": 52, "contact_atoms_over_3.6_angstrom_from_the_semiconductors": 34, "structure_from_the_learned_potential": {"lattice_angstrom": [[-8.349, 0.0, 0.0], [-4.174, -8.349, 0.0], [-0.337, -3.973, 40.893]], "species": ["In", "In", "In", "Pd", "Pd", "In", "In", "In", "Pd", "Pd", "Pd", "Pd", "In", "In", "In", "In", "In", "Pd", "P", "P", "P", "P", "In", "In", "In", "In", "P", "P", "P", "P", "In", "In", "In", "In", "P", "P", "P", "P", "In", "In", "In", "In", "P", "P", "P", "P", "In", "In", "In", "In", "P", "P", "P", "P", "In", "In", "In", "In", "P", "P", "P", "P", "In", "In", "In", "In", "P", "P", "P", "P", "In", "In", "In", "In", "P", "P", "P", "P", "In", "In", "In", "In", "P", "P", "P", "P", "In", "In", "In", "In", "In", "Pd", "Pd", "Pd", "Pd", "In", "In", "In", "Pd", "Pd", "In", "In", "In", "Pd", "Pd", "Pd", "In", "In", "In", "Pd", "Pd", "Pd", "In", "In", "In", "Pd", "Pd", "Pd", "In", "In", "In", "Pd", "Pd", "Pd"], "cartesian_positions_angstrom": [[-3.378, -6.404, -17.723], [-6.154, -0.865, -17.683], [-4.989, -3.756, -17.554], [-7.767, -3.022, -17.106], [-0.484, -0.3, -16.792], [-7.42, -7.891, -16.012], [-1.969, -2.412, -16.06], [-8.909, -5.24, -15.917], [-3.264, -4.673, -15.64], [-10.439, -7.531, -15.47], [-4.57, -1.882, -15.46], [-6.281, -4.383, -15.126], [-4.848, -6.753, -14.791], [-7.267, -1.744, -14.798], [-4.372, -3.97, -13.286], [-4.886, -0.017, -13.273], [-7.919, -4.316, -13.067], [-11.985, -8.322, -12.952], [-4.157, -6.237, -11.929], [-8.3, -2.027, -11.916], [-4.21, -1.985, -11.746], [-8.37, -6.399, -11.747], [-2.034, -2.055, -10.39], [-6.19, -6.331, -10.363], [-10.494, -6.243, -10.333], [-6.305, -2.092, -10.272], [-2.089, -4.142, -8.881], [-6.27, -4.225, -8.868], [-2.057, -0.021, -8.843], [-10.454, -8.331, -8.837], [0.006, -0.001, -7.349], [-4.172, 0.002, -7.394], [-8.356, -4.187, -7.39], [-4.178, -4.163, -7.394], [-4.173, -6.248, -5.901], [-8.349, -6.268, -5.905], [-8.347, -2.103, -5.899], [-4.175, -2.083, -5.907], [-6.262, -2.087, -4.428], [-2.087, -2.087, -4.428], [-6.262, -6.262, -4.428], [-10.436, -6.262, -4.428], [-10.436, -8.349, -2.952], [-6.262, -8.349, -2.952], [-6.262, -4.174, -2.952], [-2.087, -4.174, -2.952], [-4.174, -4.174, -1.476], [-8.349, -4.174, -1.476], [0.0, 0.0, -1.476], [-4.174, 0.0, -1.476], [-4.174, -2.087, 0.0], [-8.349, -2.087, 0.0], [-4.174, -6.262, 0.0], [-8.349, -6.262, 0.0], [-10.436, -6.262, 1.476], [-6.262, -6.262, 1.476], [-6.262, -2.087, 1.476], [-2.087, -2.087, 1.476], [-2.087, -4.174, 2.952], [-6.262, -4.174, 2.952], [-10.436, -8.349, 2.952], [-6.262, -8.349, 2.952], [-4.174, 0.0, 4.428], [0.0, 0.0, 4.428], [-4.174, -4.174, 4.428], [-8.349, -4.174, 4.428], [-8.367, -6.265, 5.91], [-4.172, -6.264, 5.917], [-4.169, -2.088, 5.895], [-8.333, -2.084, 5.903], [-2.082, -2.09, 7.36], [-6.244, -2.074, 7.378], [-10.443, -6.28, 7.41], [-6.276, -6.247, 7.372], [-6.269, -8.346, 8.829], [-10.427, -4.163, 8.847], [-6.289, -4.156, 8.855], [-6.241, -0.029, 8.91], [-4.187, -4.165, 10.289], [-8.385, -0.08, 10.328], [-8.361, -4.092, 10.365], [-8.299, -8.335, 10.375], [-3.962, -6.284, 11.714], [-8.235, -6.194, 11.841], [-4.23, -2.118, 11.87], [-8.683, -2.093, 11.93], [-6.481, -1.718, 13.101], [-6.013, -6.315, 13.191], [-10.286, -6.185, 13.448], [-2.494, -2.909, 13.743], [-3.781, -0.075, 14.387], [-3.99, -5.234, 15.022], [-10.597, -8.247, 15.17], [-5.118, -2.563, 15.29], [-9.551, -4.422, 15.537], [-6.704, -4.802, 15.708], [-5.003, -7.673, 15.734], [-7.962, -2.153, 15.832], [-2.322, -1.589, 16.206], [-8.074, -6.928, 16.684], [-10.702, -6.361, 17.212], [-3.682, -3.71, 17.305], [-5.075, -0.909, 17.412], [-6.447, -3.138, 18.134], [-7.823, -0.342, 18.053], [-5.21, -5.923, 17.958], [-9.307, -2.605, 18.645], [-6.523, -8.187, 18.656], [-7.915, -5.324, 18.798], [-3.643, -2.074, 19.593], [-9.345, -7.528, 19.539], [-10.71, -4.761, 19.583], [-6.495, -1.449, 20.324], [-3.784, -7.032, 20.28], [-5.126, -4.26, 20.324], [-1.037, -0.936, 20.942], [-6.537, -6.536, 20.997], [-7.96, -3.655, 20.947], [-3.78, -0.387, 21.757], [-9.38, -5.855, 21.734], [-2.354, -3.11, 21.948], [-10.688, -8.112, 22.535], [-3.816, -5.414, 22.553], [-5.07, -2.576, 22.677]]}, "structure_relaxed_in_r2scan": {"lattice_angstrom": [[-8.349, 0.0, 0.0], [-4.174, -8.349, 0.0], [-0.377, -4.02, 40.922]], "species": ["In", "In", "In", "Pd", "Pd", "In", "In", "In", "Pd", "Pd", "Pd", "Pd", "In", "In", "In", "In", "In", "Pd", "P", "P", "P", "P", "In", "In", "In", "In", "P", "P", "P", "P", "In", "In", "In", "In", "P", "P", "P", "P", "In", "In", "In", "In", "P", "P", "P", "P", "In", "In", "In", "In", "P", "P", "P", "P", "In", "In", "In", "In", "P", "P", "P", "P", "In", "In", "In", "In", "P", "P", "P", "P", "In", "In", "In", "In", "P", "P", "P", "P", "In", "In", "In", "In", "P", "P", "P", "P", "In", "In", "In", "In", "In", "Pd", "Pd", "Pd", "Pd", "In", "In", "In", "Pd", "Pd", "In", "In", "In", "Pd", "Pd", "Pd", "In", "In", "In", "Pd", "Pd", "Pd", "In", "In", "In", "Pd", "Pd", "Pd", "In", "In", "In", "Pd", "Pd", "Pd"], "cartesian_positions_angstrom": [[-3.372, -6.372, -17.739], [-6.142, -0.864, -17.713], [-4.974, -3.741, -17.541], [-7.765, -3.011, -17.131], [-0.502, -0.278, -16.832], [-7.415, -7.839, -16.04], [-1.964, -2.394, -16.029], [-8.913, -5.203, -15.898], [-3.244, -4.663, -15.645], [-10.368, -7.537, -15.537], [-4.586, -1.825, -15.492], [-6.278, -4.367, -15.12], [-4.805, -6.745, -14.802], [-7.276, -1.733, -14.816], [-4.352, -3.996, -13.273], [-4.898, -0.029, -13.276], [-7.909, -4.336, -13.045], [-11.989, -8.338, -12.942], [-4.17, -6.25, -11.91], [-8.314, -2.052, -11.908], [-4.2, -1.997, -11.751], [-8.39, -6.42, -11.736], [-2.038, -2.054, -10.388], [-6.208, -6.344, -10.36], [-10.506, -6.255, -10.321], [-6.304, -2.101, -10.291], [-2.095, -4.146, -8.883], [-6.277, -4.227, -8.877], [-2.061, -0.028, -8.835], [-10.46, -8.348, -8.838], [0.005, -0.008, -7.343], [-4.178, -0.005, -7.394], [-8.358, -4.192, -7.394], [-4.185, -4.167, -7.4], [-4.173, -6.25, -5.902], [-8.351, -6.271, -5.906], [-8.349, -2.109, -5.898], [-4.177, -2.089, -5.908], [-6.262, -2.087, -4.428], [-2.087, -2.087, -4.428], [-6.262, -6.262, -4.428], [-10.436, -6.262, -4.428], [-10.436, -8.349, -2.952], [-6.262, -8.349, -2.952], [-6.262, -4.174, -2.952], [-2.087, -4.174, -2.952], [-4.174, -4.174, -1.476], [-8.349, -4.174, -1.476], [0.0, 0.0, -1.476], [-4.174, 0.0, -1.476], [-4.174, -2.087, 0.0], [-8.349, -2.087, 0.0], [-4.174, -6.262, 0.0], [-8.349, -6.262, 0.0], [-10.436, -6.262, 1.476], [-6.262, -6.262, 1.476], [-6.262, -2.087, 1.476], [-2.087, -2.087, 1.476], [-2.087, -4.174, 2.952], [-6.262, -4.174, 2.952], [-10.436, -8.349, 2.952], [-6.262, -8.349, 2.952], [-4.174, 0.0, 4.428], [0.0, 0.0, 4.428], [-4.174, -4.174, 4.428], [-8.349, -4.174, 4.428], [-8.368, -6.265, 5.911], [-4.175, -6.263, 5.916], [-4.167, -2.087, 5.895], [-8.332, -2.081, 5.902], [-2.078, -2.087, 7.359], [-6.243, -2.074, 7.378], [-10.446, -6.284, 7.413], [-6.276, -6.246, 7.373], [-6.267, -8.345, 8.834], [-10.417, -4.162, 8.838], [-6.291, -4.155, 8.852], [-6.245, -0.03, 8.912], [-4.178, -4.159, 10.267], [-8.39, -0.082, 10.339], [-8.358, -4.094, 10.365], [-8.298, -8.333, 10.374], [-3.955, -6.273, 11.687], [-8.231, -6.2, 11.853], [-4.208, -2.113, 11.857], [-8.676, -2.105, 11.946], [-6.452, -1.777, 13.101], [-5.993, -6.156, 13.173], [-10.306, -6.147, 13.44], [-2.442, -2.883, 13.726], [-3.804, -0.077, 14.388], [-3.975, -5.241, 15.093], [-10.63, -8.254, 15.158], [-5.189, -2.589, 15.351], [-9.565, -4.392, 15.613], [-6.729, -4.818, 15.698], [-5.022, -7.679, 15.677], [-7.958, -2.156, 15.854], [-2.337, -1.547, 16.243], [-8.007, -6.967, 16.712], [-10.694, -6.382, 17.201], [-3.67, -3.684, 17.322], [-5.084, -0.894, 17.413], [-6.41, -3.133, 18.192], [-7.812, -0.346, 18.042], [-5.172, -5.924, 17.963], [-9.291, -2.591, 18.663], [-6.485, -8.189, 18.667], [-7.892, -5.335, 18.81], [-3.635, -2.059, 19.58], [-9.373, -7.531, 19.55], [-10.681, -4.779, 19.528], [-6.5, -1.458, 20.341], [-3.801, -7.035, 20.289], [-5.104, -4.269, 20.339], [-1.101, -0.919, 20.994], [-6.54, -6.551, 21.012], [-7.952, -3.672, 20.963], [-3.805, -0.417, 21.782], [-9.403, -5.853, 21.747], [-2.383, -3.136, 21.947], [-10.719, -8.113, 22.497], [-3.822, -5.437, 22.59], [-5.145, -2.6, 22.658]]}}], "notes_on_the_results": {"notes": ["the search could add or remove atoms at the chemical potentials given, as if from a reservoir, and the interface energy includes what that gained; had the two crystals been their only source, with pure elements left over, the same cells would give 1.09 J/m², or less if those elements reacted in turn"]}, "run_times": ["structure search with the learned potential PET-MAD, 4 runs (124 to 178 atoms): 627 to 760 s each on 16 vCPUs (AMD EPYC).", "r²SCAN relaxation in our DFT code, 4 runs (124 to 178 atoms): 158 to 245 s each on 16 vCPUs (AMD EPYC, Intel Xeon).", "r²SCAN single point in our DFT code (154 atoms): 457 s on 60 vCPUs (AMD EPYC).", "r²SCAN single point in our DFT code, 2 runs (155 to 178 atoms): 211 to 468 s each on 60 vCPUs (AMD EPYC, Intel Xeon).", "r²SCAN single point in our DFT code (124 atoms): 214 s on 16 vCPUs (AMD EPYC)."]}